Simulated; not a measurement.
{"formula": "Pb2O3", "space_group": "P2_1/c", "property": "relaxed structure and ground state", "method": {"name": "PBEsol", "program": "dft", "in_general": "The crystal is relaxed with density functional theory in a plane-wave PAW code, using PBEsol, a GGA functional, with spin. DFT starts from a learned potential's guess (PET-MAD or PET-OMat) where that lies near the starting structure, and from the starting structure too where the guess goes far. A few collinear magnetic orders are tried wherever a moment survives, and the relaxation keeps the starting symmetry unless such an order lowers it. All this is at 0 K, for perfectly ordered crystals, without zero-point energy, spin–orbit coupling, a Hubbard U or long-range dispersion forces.", "caveats": ["Spin–orbit coupling, which is left out, may narrow or close this gap. In our tests on 186 insulators with lead, pooled over methods from PBE and r²SCAN to hybrids and G₀W₀, it took 0.3 eV off the gap in the median, and up to 1.4."]}, "values": {"volume_Å3_per_atom": 15.43, "density_g_per_cm3": 9.95, "formation_energy_eV_per_atom": -1.0, "band_gap_eV": 1.11, "least_direct_gap_eV": 1.19, "magnetic_order": "none"}, "structure": {"cell": {"a": 7.567, "b": 5.668, "c": 7.812, "beta": 112.87}, "sites": [["Pb", "4e", 0.0901, 0.2457, 0.117], ["Pb", "4e", 0.3882, 0.7407, 0.8568], ["O", "4e", 0.0708, 0.0643, 0.3612], ["O", "4e", 0.1912, 0.5927, 0.55], ["O", "4e", 0.3715, 0.1277, 0.7685]], "relaxed_in": "PBEsol", "starting_structure": "a calculated one from the Materials Project", "before_relaxation": {"space_group": "P2_1/c", "cell": {"a": 7.601, "b": 5.681, "c": 7.851, "beta": 112.93}, "sites": [["Pb", "4e", 0.0886, 0.2456, 0.1171], ["Pb", "4e", 0.3877, 0.7417, 0.8539], ["O", "4e", 0.0663, 0.0675, 0.3596], ["O", "4e", 0.1906, 0.5912, 0.5504], ["O", "4e", 0.3687, 0.1269, 0.7651]]}}, "notes_on_the_results": {"notes": ["Relaxed Pb₂O₃: space group P2_1/c, 20 atoms in the primitive cell, 15.43 Å³ per atom, 9.95 g/cm³", "Neighbours: Pb1 has 6 O (1 at 2.12, 2 at 2.20 and 3 at 2.22 Å) [PbO₆ octahedron, angles 80 to 98°]. Pb2 has 6 O at 2.29 to 2.97 Å [1 more O at 3.40 Å]. O1 has 4 Pb (3 at 2.22 and 1 at 2.97 Å). O2 has 4 Pb (2 at 2.20, 1 at 2.43 and 1 at 2.67 Å). O3 has 4 Pb (3 at 2.12 to 2.46 and 1 at 2.88 Å). The shortest Pb–Pb distance is 3.32 Å.", "Formation energy: −1.000 eV per atom, from fcc Pb (space group Fm-3m) and O₂ molecules.", "Magnetism: no moments survive from a start with parallel spins.", "Band gap (PBEsol): 1.11 eV, indirect, from a point near k = (0, 0.22, 0) to the zone-boundary point k = (0.5, 0, 0). The least direct gap is 1.19 eV, at the zone-boundary point k = (0.5, 0, 0). Spin–orbit coupling, which is left out, may narrow or close this gap. In our tests on 186 insulators with lead, pooled over methods from PBE and r²SCAN to hybrids and G₀W₀, it took 0.3 eV off the gap in the median, and up to 1.4. Here k is in the reciprocal axes of the conventional cell."]}, "run_times": {"this_calculation": ["PBEsol single point, 2 runs (20 atoms): 15 s (36 k-points, spin-polarised) and 27 s (120 k-points) on 4 vCPUs (AMD EPYC).", "PBEsol relaxation (20 atoms, 36 k-points, 9 steps): 11 s on 16 vCPUs (AMD EPYC).", "PBEsol single point with band energies, 2 runs (20 atoms, 36 k-points): 7 s (bands at 94 k-points) and 10 s (bands at 70 k-points) on 16 vCPUs.", "PBEsol single point with band energies (20 atoms, 36 k-points, bands at 27 k-points): 17 s on 4 vCPUs (AMD EPYC).", "Together these used 11 vCPU-minutes."]}}